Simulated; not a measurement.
{"series": "Wet etching of Si(OH)₃–OAl(OH)₃⁻, with 3 further water molecules", "what_changes": "the etchant", "about": "These values are gathered from the members' own records, and the series may have further members that aren't given here. A pair of members is compared in the methods that have both. The methods disagree on it if two put it in opposite orders, each by more than any stated margin, and it's otherwise too close to tell if one is within that margin. Signs are counted likewise. A percentage is null where the mean size is within the margin. Agreement between methods doesn't show that they're right.", "quantities": [{"quantity": "the free-energy barrier at 25 °C, in kJ/mol, as the largest rise from the separate reactants, their complex or an intermediate", "methods_and_checks": ["Each cluster is a free molecule, whose name gives the bond that breaks after a dash, or as atoms 1 and 2 of its SMILES, and one step's rate isn't a film's etch rate. The functionals' values are def2-TZVPD single points by PySCF 2.15.1, in SMD water unless another continuum is named, on B3LYP-D4's structures, which a learned potential proposed, and with B3LYP-D4's vibrations. Any CCSD(T) is Psi4 1.11's DLPNO, with MP2's correction to the basis limit and ωB97M-V's solvation. The separate reactants are the cluster alone, and the etchant with its waters, each at 1 mol/L but for water, which is pure. Every method's barrier is along the path whose top is the lowest found by ωB97M-V, though it may start from a minimum beside that path, and every method's highest free energy is on that same path, which needn't be the lowest by the other methods. These calculations missed their check against measurements. ωB97M-V's barriers are 13 kJ/mol (17%) off on average for molecules in water, and order 49 of 53 clearly different pairs rightly, but its differences are about as far off as the measured ones are large. Against films' etch rates it's 27 kJ/mol (30%) off for Si, Ge and their compounds, and 44 (54%) too low for metals' oxides. It orders only 24 of 35 clear pairs of films rightly, and wrongly makes nitride faster than silica in dilute HF, and Ge slower than Si in H₂O₂.", "A metal starts with at most four neighbours here, fewer than it has in many solids, and so may react far more easily than its film. Its levels include its uptake of water, which is taken to be fast, so they aren't like for like with a nonmetal's. It can take up only the case's own few waters, which it shares with any second metal, so it may still have too few.", {"for": ["OH⁻", "water, helped by H₃PO₄"], "about": "Water's own path also runs in such a bath, so a barrier above water's doesn't mean that this etchant slows the step."}, {"for": ["HF with H₃O⁺"], "about": "The etchant's parts start together, and the cost of bringing them together from a dilute bath is left out."}], "members": [{"member": "water", "note": "Associative.", "ωB97M-V": 109.8, "PBE0-D3(BJ)": 109.7, "r²SCAN-D4": 103.9, "LC-ωPBE-D3(BJ)": 107.1, "ωB97M-V in C-PCM": 114.9}, {"member": "OH⁻", "note": "Associative. Its record lists a doubt.", "ωB97M-V": 69.8, "PBE0-D3(BJ)": 75.1, "r²SCAN-D4": 67.4, "LC-ωPBE-D3(BJ)": 73.3, "ωB97M-V in C-PCM": 69.5}, {"member": "HF", "note": "Associative.", "ωB97M-V": 62.6, "PBE0-D3(BJ)": 64.1, "r²SCAN-D4": 55.2, "LC-ωPBE-D3(BJ)": 59.9, "ωB97M-V in C-PCM": 66.3}, {"member": "F⁻", "note": "Associative. Its record lists a doubt.", "ωB97M-V": 89.9, "PBE0-D3(BJ)": 97.7, "r²SCAN-D4": 80.0, "LC-ωPBE-D3(BJ)": 101.3, "ωB97M-V in C-PCM": 89.3}, {"member": "HF₂⁻", "note": "Associative. Its record lists a doubt.", "ωB97M-V": 69.2, "PBE0-D3(BJ)": 65.5, "r²SCAN-D4": 58.7, "LC-ωPBE-D3(BJ)": 71.1, "ωB97M-V in C-PCM": 63.1}, {"member": "HF with H₃O⁺", "note": "Associative. Its zero leaves out the coming together of HF and H₃O⁺ from a dilute bath, whose free energy is +21 kJ/mol by ωB97M-V at 1 mol/L, from three waters round each.", "ωB97M-V": 51.4, "PBE0-D3(BJ)": 47.8, "r²SCAN-D4": 44.2, "LC-ωPBE-D3(BJ)": 46.5, "ωB97M-V in C-PCM": 58.5}, {"member": "H₃PO₄", "note": "Associative. Its record lists a doubt.", "ωB97M-V": 71.6, "PBE0-D3(BJ)": 80.1, "r²SCAN-D4": 78.6, "LC-ωPBE-D3(BJ)": 74.3, "ωB97M-V in C-PCM": 77.8}, {"member": "water, helped by H₃PO₄", "note": "Associative.", "ωB97M-V": 73.1, "PBE0-D3(BJ)": 66.2, "r²SCAN-D4": 68.2, "LC-ωPBE-D3(BJ)": 71.3, "ωB97M-V in C-PCM": 66.7}], "agreement": {"margin": 4.0, "all methods": {"on_each_member's_sign": {"agree": 8, "disagree": 0}, "on_each_pair's_order": {"agree": 18, "disagree": 0, "too_close_to_tell": 10}}, "PBE0-D3(BJ) against ωB97M-V": {"on_each_member's_sign": {"agree": 8, "disagree": 0}, "on_each_pair's_order": {"agree": 20, "disagree": 0, "too_close_to_tell": 8}, "mean_difference": 1.1, "mean_absolute_difference_as_percent_of_the_mean_size": 6.3, "mean_absolute_difference_in_changes_between_members_as_percent_of_their_mean_size": 34.6}, "r²SCAN-D4 against ωB97M-V": {"on_each_member's_sign": {"agree": 8, "disagree": 0}, "on_each_pair's_order": {"agree": 20, "disagree": 0, "too_close_to_tell": 8}, "mean_difference": -5.15, "mean_absolute_difference_as_percent_of_the_mean_size": 9.2, "mean_absolute_difference_in_changes_between_members_as_percent_of_their_mean_size": 30.2}, "LC-ωPBE-D3(BJ) against ωB97M-V": {"on_each_member's_sign": {"agree": 8, "disagree": 0}, "on_each_pair's_order": {"agree": 22, "disagree": 0, "too_close_to_tell": 6}, "mean_difference": 0.925, "mean_absolute_difference_as_percent_of_the_mean_size": 5.3, "mean_absolute_difference_in_changes_between_members_as_percent_of_their_mean_size": 29.5}, "ωB97M-V in C-PCM against ωB97M-V": {"on_each_member's_sign": {"agree": 8, "disagree": 0}, "on_each_pair's_order": {"agree": 19, "disagree": 0, "too_close_to_tell": 9}, "mean_difference": 1.09, "mean_absolute_difference_as_percent_of_the_mean_size": 5.9, "mean_absolute_difference_in_changes_between_members_as_percent_of_their_mean_size": 31.7}}}, {"quantity": "the path's highest free energy above the separate reactants at 25 °C, in kJ/mol", "methods_and_checks": ["Each cluster is a free molecule, whose name gives the bond that breaks after a dash, or as atoms 1 and 2 of its SMILES, and one step's rate isn't a film's etch rate. The functionals' values are def2-TZVPD single points by PySCF 2.15.1, in SMD water unless another continuum is named, on B3LYP-D4's structures, which a learned potential proposed, and with B3LYP-D4's vibrations. Any CCSD(T) is Psi4 1.11's DLPNO, with MP2's correction to the basis limit and ωB97M-V's solvation. The separate reactants are the cluster alone, and the etchant with its waters, each at 1 mol/L but for water, which is pure. Every method's barrier is along the path whose top is the lowest found by ωB97M-V, though it may start from a minimum beside that path, and every method's highest free energy is on that same path, which needn't be the lowest by the other methods. These calculations missed their check against measurements. ωB97M-V's barriers are 13 kJ/mol (17%) off on average for molecules in water, and order 49 of 53 clearly different pairs rightly, but its differences are about as far off as the measured ones are large. Against films' etch rates it's 27 kJ/mol (30%) off for Si, Ge and their compounds, and 44 (54%) too low for metals' oxides. It orders only 24 of 35 clear pairs of films rightly, and wrongly makes nitride faster than silica in dilute HF, and Ge slower than Si in H₂O₂.", "A metal starts with at most four neighbours here, fewer than it has in many solids, and so may react far more easily than its film. Its levels include its uptake of water, which is taken to be fast, so they aren't like for like with a nonmetal's. It can take up only the case's own few waters, which it shares with any second metal, so it may still have too few.", {"for": ["OH⁻", "water, helped by H₃PO₄"], "about": "Water's own path also runs in such a bath, so a barrier above water's doesn't mean that this etchant slows the step."}, {"for": ["HF with H₃O⁺"], "about": "The etchant's parts start together, and the cost of bringing them together from a dilute bath is left out."}], "members": [{"member": "water", "ωB97M-V": 109.5, "PBE0-D3(BJ)": 103.0, "r²SCAN-D4": 92.3, "LC-ωPBE-D3(BJ)": 107.1, "ωB97M-V in C-PCM": 107.8}, {"member": "OH⁻", "ωB97M-V": 69.8, "PBE0-D3(BJ)": 75.0, "r²SCAN-D4": 60.9, "LC-ωPBE-D3(BJ)": 73.3, "ωB97M-V in C-PCM": 69.5}, {"member": "HF", "ωB97M-V": 60.1, "PBE0-D3(BJ)": 55.7, "r²SCAN-D4": 41.1, "LC-ωPBE-D3(BJ)": 58.9, "ωB97M-V in C-PCM": 58.9}, {"member": "F⁻", "ωB97M-V": 89.9, "PBE0-D3(BJ)": 97.7, "r²SCAN-D4": 80.0, "LC-ωPBE-D3(BJ)": 101.3, "ωB97M-V in C-PCM": 89.3}, {"member": "HF₂⁻", "ωB97M-V": 69.2, "PBE0-D3(BJ)": 65.5, "r²SCAN-D4": 51.9, "LC-ωPBE-D3(BJ)": 71.1, "ωB97M-V in C-PCM": 63.1}, {"member": "HF with H₃O⁺", "ωB97M-V": -0.3, "PBE0-D3(BJ)": 10.2, "r²SCAN-D4": -4.9, "LC-ωPBE-D3(BJ)": 2.0, "ωB97M-V in C-PCM": -14.8}, {"member": "H₃PO₄", "ωB97M-V": 53.3, "PBE0-D3(BJ)": 50.9, "r²SCAN-D4": 46.0, "LC-ωPBE-D3(BJ)": 55.8, "ωB97M-V in C-PCM": 49.0}, {"member": "water, helped by H₃PO₄", "ωB97M-V": 58.1, "PBE0-D3(BJ)": 49.7, "r²SCAN-D4": 44.0, "LC-ωPBE-D3(BJ)": 55.5, "ωB97M-V in C-PCM": 55.3}], "agreement": {"margin": 4.0, "all methods": {"on_each_member's_sign": {"agree": 7, "disagree": 1}, "on_each_pair's_order": {"agree": 24, "disagree": 1, "too_close_to_tell": 3}}, "PBE0-D3(BJ) against ωB97M-V": {"on_each_member's_sign": {"agree": 7, "disagree": 0, "too_close_to_tell": 1}, "on_each_pair's_order": {"agree": 25, "disagree": 0, "too_close_to_tell": 3}, "mean_difference": -0.237, "mean_absolute_difference_as_percent_of_the_mean_size": 9.6, "mean_absolute_difference_in_changes_between_members_as_percent_of_their_mean_size": 23.5}, "r²SCAN-D4 against ωB97M-V": {"on_each_member's_sign": {"agree": 7, "disagree": 0, "too_close_to_tell": 1}, "on_each_pair's_order": {"agree": 24, "disagree": 1, "too_close_to_tell": 3}, "mean_difference": -12.3, "mean_absolute_difference_as_percent_of_the_mean_size": 19.3, "mean_absolute_difference_in_changes_between_members_as_percent_of_their_mean_size": 18.1}, "LC-ωPBE-D3(BJ) against ωB97M-V": {"on_each_member's_sign": {"agree": 7, "disagree": 0, "too_close_to_tell": 1}, "on_each_pair's_order": {"agree": 24, "disagree": 0, "too_close_to_tell": 4}, "mean_difference": 1.92, "mean_absolute_difference_as_percent_of_the_mean_size": 5.4, "mean_absolute_difference_in_changes_between_members_as_percent_of_their_mean_size": 14.0}, "ωB97M-V in C-PCM against ωB97M-V": {"on_each_member's_sign": {"agree": 7, "disagree": 0, "too_close_to_tell": 1}, "on_each_pair's_order": {"agree": 26, "disagree": 0, "too_close_to_tell": 2}, "mean_difference": -3.94, "mean_absolute_difference_as_percent_of_the_mean_size": 6.2, "mean_absolute_difference_in_changes_between_members_as_percent_of_their_mean_size": 13.8}}}, {"quantity": "the free energy of the whole reaction with the neutral reagent, between separate molecules with no explicit water at 25 °C, in kJ/mol", "methods_and_checks": ["Each cluster is a free molecule, whose name gives the bond that breaks after a dash, or as atoms 1 and 2 of its SMILES, and one step's rate isn't a film's etch rate. The functionals' values are def2-TZVPD single points by PySCF 2.15.1, in SMD water unless another continuum is named, on B3LYP-D4's structures, which a learned potential proposed, and with B3LYP-D4's vibrations. Any CCSD(T) is Psi4 1.11's DLPNO, with MP2's correction to the basis limit and ωB97M-V's solvation. The separate reactants are the cluster alone, and the etchant with its waters, each at 1 mol/L but for water, which is pure.", "Against eight measured equilibria, ωB97M-V's net reactions are 28 kJ/mol (109%) too favourable for the four in which HF replaces a borate's OH, and 6 (47%) off on average for the rest.", {"for": ["HF"], "about": "Against the NBS tables (Wagman et al., J. Phys. Chem. Ref. Data 11, Suppl. 2, 1982), ωB97M-V in SMD hydrates a lone HF 14 kJ/mol (43%) too weakly, and a water 4 kJ/mol (16%) too strongly, which by itself makes the side with HF too high."}], "members": [{"member": "water", "ωB97M-V": 23.9, "PBE0-D3(BJ)": 25.4, "r²SCAN-D4": 25.4, "LC-ωPBE-D3(BJ)": 24.9, "CCSD(T)": 24.9, "ωB97M-V in C-PCM": 31.6}, {"member": "HF", "ωB97M-V": -10.3, "PBE0-D3(BJ)": -7.5, "r²SCAN-D4": -10.8, "LC-ωPBE-D3(BJ)": -8.1, "CCSD(T)": -10.2, "ωB97M-V in C-PCM": -0.2}, {"member": "H₃PO₄", "ωB97M-V": 31.3, "PBE0-D3(BJ)": 32.4, "r²SCAN-D4": 33.8, "LC-ωPBE-D3(BJ)": 30.5, "CCSD(T)": 30.7, "ωB97M-V in C-PCM": 37.2}], "agreement": {"margin": 4.0, "all methods": {"on_each_member's_sign": {"agree": 2, "disagree": 0, "too_close_to_tell": 1}, "on_each_pair's_order": {"agree": 3, "disagree": 0}}, "PBE0-D3(BJ) against ωB97M-V": {"on_each_member's_sign": {"agree": 3, "disagree": 0}, "on_each_pair's_order": {"agree": 3, "disagree": 0}, "mean_difference": 1.8, "mean_absolute_difference_as_percent_of_the_mean_size": 8.2, "mean_absolute_difference_in_changes_between_members_as_percent_of_their_mean_size": 4.1}, "r²SCAN-D4 against ωB97M-V": {"on_each_member's_sign": {"agree": 3, "disagree": 0}, "on_each_pair's_order": {"agree": 3, "disagree": 0}, "mean_difference": 1.17, "mean_absolute_difference_as_percent_of_the_mean_size": 6.9, "mean_absolute_difference_in_changes_between_members_as_percent_of_their_mean_size": 7.2}, "LC-ωPBE-D3(BJ) against ωB97M-V": {"on_each_member's_sign": {"agree": 3, "disagree": 0}, "on_each_pair's_order": {"agree": 3, "disagree": 0}, "mean_difference": 0.8, "mean_absolute_difference_as_percent_of_the_mean_size": 6.1, "mean_absolute_difference_in_changes_between_members_as_percent_of_their_mean_size": 7.2}, "CCSD(T) against ωB97M-V": {"on_each_member's_sign": {"agree": 3, "disagree": 0}, "on_each_pair's_order": {"agree": 3, "disagree": 0}, "mean_difference": 0.167, "mean_absolute_difference_as_percent_of_the_mean_size": 2.6, "mean_absolute_difference_in_changes_between_members_as_percent_of_their_mean_size": 3.8}, "ωB97M-V in C-PCM against ωB97M-V": {"on_each_member's_sign": {"agree": 2, "disagree": 0, "too_close_to_tell": 1}, "on_each_pair's_order": {"agree": 3, "disagree": 0}, "mean_difference": 7.9, "mean_absolute_difference_as_percent_of_the_mean_size": 36.2, "mean_absolute_difference_in_changes_between_members_as_percent_of_their_mean_size": 10.1}}}]}